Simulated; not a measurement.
{"formula": "PaOTe", "space_group": "P4/nmm", "property": "band gap", "method": {"name": "HSE06, without phonons or spin–orbit coupling", "program": "dft", "known_error": "We have no test on such magnets, and in our tests on four magnetic dioxides of actinides HSE06 missed the measured gap by 0.3 eV on average."}, "notes": ["HSE06 with spin–orbit coupling isn't set up here for magnets.", "Spin–orbit coupling, which is left out, splits a partly filled f shell, and may change this gap markedly.", "The remaining notes are on the crystal's structure and ground state.", "Few compounds of Pa have been made, so a missing competing phase is likelier than usual.", "A partly filled 5f shell has several states in r²SCAN, and a calculation can end in one that is up to 0.1 eV per atom above the lowest, with another gap and another ranking of the magnetic orders. In our tests, r²SCAN's volumes for metals with moments on uranium, plutonium or americium ran from 6% too small to 15% too large.", "The ground state's moments on protactinium are the spins alone, without the orbital moments that spin–orbit coupling brings. The real moments on protactinium, and their order, may be quite different, and in many such metals they vanish.", "DFT can miss strong correlation in the 5f bands of protactinium, so the real states at the Fermi level may be quite different.", "Without a U, r²SCAN+rVV10 can turn an insulating oxide or halide with moments into a metal.", "r²SCAN+rVV10 can give a metal moments that are too large, or that the real one lacks, and can choose the wrong order."], "caution": "Some of these results are doubtful; see the notes after them.", "structure": {"origin_choice": 2, "cell": {"a": 3.928, "c": 8.478}, "sites": [["Pa", "2c", 0.25, 0.25, 0.1537], ["O", "2a", 0.75, 0.25, 0], ["Te", "2c", 0.25, 0.25, 0.6567]], "relaxed_in": "r²SCAN+rVV10", "starting_structure": "a calculated one from the Alexandria database"}, "values": {"band_gap_eV": 0.44, "gap_type": "direct", "valence_top_at": "Γ", "conduction_bottom_at": "Γ", "least_direct_gap_eV": 0.44, "band_gap_with_spin_orbit_eV": null, "sizes_of_the_largest_moments_within_atomic_spheres_μB": {"Pa": 0.82}}, "ground_state": {"method": "r²SCAN+rVV10", "program": "dft", "energy_above_hull_meV_per_atom": 0, "band_gap_eV": 0.0, "band_gap_with_spin_orbit_eV": 0.0, "magnetic_order": "ferromagnetic"}, "notes_on_the_results": {"notes": ["Both edges belong to the majority spin.", "HSE06's state is the lower of two that were found with the d or f orbitals filled differently, by 47 meV per atom.", "The remaining notes are on the crystal's structure and ground state.", "Spin–orbit coupling takes the ground state's density of states at the Fermi level from 0.47 to 0.93 per eV per atom. So large a change may come from a sharp peak, and is then unreliable."]}, "run_times": {"this_property": ["HSE06 single point with band energies, 3 runs (6 atoms, 128 k-points, spin-polarised): from 4.0 min (bands at 7 k-points) to 6.3 min (bands at 10 k-points) on 16 vCPUs (Intel Xeon), summing to 15 min.", "PBEsol+U single point, 2 runs (6 atoms, 18 k-points, spin-polarised): 8 to 14 s each on 4 vCPUs (Intel Xeon).", "PBEsol+U search for the lowest filling of the orbitals (6 atoms, 18 k-points, spin-polarised, light settings): 1.9 min on 4 vCPUs (Intel Xeon).", "Together these used 4.2 vCPU-hours."]}}